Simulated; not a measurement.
{"formula": "MnTaS4", "space_group": "P2/m", "property": "magnetocrystalline anisotropy and orbital moments", "method": {"name": "r²SCAN with spin–orbit coupling, in the projected form, by second variation, summed by tetrahedra", "program": "dft", "known_error": "On 20 ferromagnetic metals in our tests, given their measured structures and orders, it had the measured easy direction for 16 and the anisotropy constant within a factor of two for 10, but another order can reverse its sign. r²SCAN has no unique form for spins that can tilt. On 60 random magnets with small cells, in the DFT code but with smearing, older PAW data and coarser k-meshes, the spin–orbit part in its multicollinear form, which we trust less, differed from the projected form's by a median of 21%, and had the other sign for 6. In the projected form, second variation came within 10% of self-consistent runs for 56 of the 58 of those that had both."}, "notes": ["The anisotropy field is 2K/M, the magnetic hardness is √(K/μ₀M²), and the bound on the energy product is for a coercivity as large as that field.", "The anisotropy is for 0 K, and includes the dipolar energy. We haven't tested the orbital moments against measurements.", "An element's sites are numbered as they come in the structure.", "The remaining notes are on the crystal's structure and ground state.", "Without a U, r²SCAN+rVV10 can turn an insulating sulfide or selenide with moments into a metal, as r²SCAN did GaV₄S₈ in our tests, though most such metals had no gap in HSE06 either.", "r²SCAN+rVV10 can give a metal moments that are too large, or that the real one lacks, and can choose the wrong order."], "caution": "Some of these results are doubtful; see the notes after them.", "structure": {"cell": {"a": 5.943, "b": 3.448, "c": 5.755, "beta": 90}, "sites": [["Mn", "1a", 0, 0, 0], ["Ta", "1e", 0.5, 0.5, 0], ["S", "2m", 0.3263, 0, 0.752], ["S", "2n", 0.1675, 0.5, 0.2396]], "relaxed_in": "r²SCAN+rVV10", "starting_structure": "a calculated one from the Alexandria database"}, "values": {"anisotropy_constant_MJ_per_m3": 0.034, "anisotropy_energy_meV_per_magnetic_atom": 0.025, "easy_axis": "[0.53 0 1]", "hard_axis": "b", "direction_is_clear_of_the_k_point_error": true, "anisotropy_field_T": 0.23, "magnetic_hardness_parameter": 0.55, "bound_on_the_energy_product_kJ_per_m3": 29, "spin_magnetisation_T": 0.38, "orbital_moments_μB": {"spins along [0.53 0 1]": {"Ta": -0.018, "S2": 0.002}, "spins along [1 0 −0.57]": {"Ta": -0.022, "S2": -0.003}}}, "ground_state": {"method": "r²SCAN+rVV10", "program": "dft", "energy_above_hull_meV_per_atom": 27, "magnetic_order": "ferromagnetic"}, "notes_on_the_results": {"notes": ["Spin–orbit coupling is added to the collinear state by second variation. In r²SCAN the spin moments within atomic spheres are Mn 3.54, Ta 0.14, S1 −0.04, S2 −0.03 μB.", "The easiest direction is [0.53 0 1]. Spins along [1 0 −0.57] cost 0.0252 meV per magnetic atom more, and along b, the hardest, 0.0499. The barrier between the first two is K = 0.0343 MJ/m³, to within about 0.0165 from the k-points and how they are summed.", "In meV per magnetic atom, the energy along [1 0 −0.57] less that along [0.53 0 1] is made of +0.0032 from spin–orbit coupling in second variation with smearing, +0.0244 from removing the smearing and −0.0023 from the dipolar fields between the atoms (without a sample's shape). Half the change in each element's spin–orbit energy is Mn +0.0540, Ta −0.0865, S +0.0410. That splits what two elements cause together equally between them, and would add up to the first part if second order were exact. The shares leave out what removing the smearing adds, so they are at best a rough guide to which element causes the anisotropy.", "Orbital moments are means over a site's atoms, projected on orthogonalised (Löwdin) atomic orbitals, in second variation, and positive where parallel to the atom's spin.", "The elements' parts nearly cancel, so second variation may be far off a self-consistent result.", "The dipolar part is summed over the spin density of the run without spin–orbit coupling. It leaves out each atom's field on itself, taking an atom to be all the points that lie nearest to it. With touching spheres as the atoms, it would be −0.0017 meV per magnetic atom, in place of −0.0023.", "In its projected form, r²SCAN sees the spin density only along the direction that is being tested, so a tilt of the spins away from that direction has no exchange field.", "The finest k-mesh has 2,880 points. The directions' energies are summed on it by tetrahedra, which have no smearing but converge more slowly with the k-mesh. The density, the spin and orbital moments and the elements' shares have a Gaussian smearing of 0.1 eV. The PAW data and the cutoff, of 528 eV, are the defaults of the DFT code."]}, "run_times": {"this_property": ["r²SCAN single point (6 atoms, 360 k-points, spin-polarised): 29 s on 4 vCPUs (Intel Xeon).", "NumPy and SciPy, dipolar sum over the spin density: 4 s on 4 vCPUs (Intel Xeon).", "r²SCAN single point with force-theorem magnetic anisotropy, continued from the converged state (6 atoms, 360 k-points, 2,880-point k-mesh for the non-self-consistent bands, spin-polarised): 4.0 min on 4 vCPUs (Intel Xeon).", "Together these used 18 vCPU-minutes."]}}